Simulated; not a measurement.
{"formula": "Ta3VRu2", "space_group": "P4/mmm", "property": "optical response and colour of a metal", "method": {"name": "r²SCAN", "program": "dft", "known_error": "In our tests on 21 metals, its reflectance near 633 nm missed the measured one by 4 percentage points in the median, but by 19 to 28 in copper, TiN and AuAl₂, and in an earlier test by 38 in VN."}, "notes": ["The spectrum is that of independent particles, without local fields or spin–orbit coupling. The free electrons' damping isn't calculated, but taken as 0.1 eV. The transitions between bands are smeared by 0.1 eV, and their lifetimes, which would smooth peaks and dips, are left out.", "A reflectance is a flat surface's at normal incidence, and the colour is that of its mirror reflection in daylight. They and ε are means over polarisations. The film is free-standing and has that mean ε, and the sunlight is AM1.5G. The sphere is far smaller than the wavelength, and a value for a range is a mean over photon energy.", "The lowest plasmon is taken as the first energy at which ε₁ rises through zero with an ε₂ under 2, or under 5 if that zero is sharp. The strongest peak of energy loss can lie far higher. Over 8 eV ε₁ often grazes zero, so the plasmon can be many eV wide, and another zero could have counted. Its energy hasn't been tested against measurement."], "caution": "The crystal's structure or ground state is in some doubt; see the notes after the results.", "structure": {"cell": {"a": 3.139, "c": 9.513}, "sites": [["Ta", "1a", 0, 0, 0], ["Ta", "2g", 0, 0, 0.3403], ["V", "1d", 0.5, 0.5, 0.5], ["Ru", "2h", 0.5, 0.5, 0.1626]], "relaxed_in": "r²SCAN", "starting_structure": "a calculated one from the Alexandria database"}, "values": {"unscreened_plasma_energy_of_free_electrons_eV": 3.76, "least_unscreened_plasma_energy_over_polarisations_eV": 2.82, "polarisation_of_plasmon_and_onset": "across c", "lowest_plasmon_eV": 16.12, "interband_onset_eV": null, "reflectance_percent": {"450 nm": 54, "550 nm": 56, "633 nm": 57, "650 nm": 57}, "permittivity_at_633_nm": {"ε1": 3.8, "ε2": 28}, "interband_ε2": {"0.5 eV": 56, "0.75 eV": 42, "1 eV": 46, "1.25 eV": 48, "1.5 eV": 39, "2 eV": 27, "3 eV": 22, "5 eV": 15}, "colour_CIELAB": {"L*": 79, "a*": 1, "b*": 2, "C*": 2}, "sunlight_absorbed_by_an_opaque_piece_percent": 40, "daylight_through_a_10_nm_film_percent": 16, "width_of_hyperbolic_range_eV": 0.0, "absorption_of_a_small_sphere_in_water_um2_per_um3": {"400 to 700 nm": 9.8, "700 to 1350 nm": 3.4}, "mean_interband_ε2_from_800_to_2500_nm": 45}, "ground_state": {"method": "r²SCAN", "program": "dft", "energy_above_hull_meV_per_atom": 31, "magnetic_order": "none"}, "notes_on_the_results": {"notes": ["The free electrons' plasma energy is 3.76 eV (4.2 across c and 2.8 along c). The plasmon is given for light polarised across c, where the crystal conducts best. That polarisation's ε₁ first rises through zero at 0.75 eV, but with an ε₂ of 46 that is too damped to count as a plasmon. The lowest zero that is sharp, or has little loss, is the plasmon at 16.12 eV.", "For light polarised across c, the ε₂ of the transitions between bands is already over 1 at 0.3 eV, the lowest energy that is looked at, so no onset is given. A clear window, in which it stays under 1 just above the plasmon, is looked for only where the plasmon lies under 5 eV.", "At 633 nm, by axis, ε is 7.7 + 26i across c and −3.9 + 30i along c. Depending on the polarisation, it reflects 54% across c and 62% along c, a contrast of 8 points.", "The absorption of a small sphere of it in water has no strong, clear peak between 0.5 and 5 eV, but rises to 36 μm² per μm³ by 5 eV. The sphere's plasmon needs ε₁ near −3.5 and a small ε₂.", "From 0.32 eV to 0.74 eV, ε₁ is negative for one polarisation and positive for another, and that is the widest of several such stretches. But to count as hyperbolic it has to be larger in size than ε₂ in both, and no such range is 0.05 eV wide. Within that stretch it comes nearest at 0.48 eV, where ε is −40 + 79i across c and 27 + 53i along c.", "The remaining notes are on the crystal's structure and ground state.", "The crystal lies 31 meV per atom above another structure of this formula, one from our own calculations in space group Cmmm."]}, "run_times": {"this_property": ["r²SCAN single point with independent-particle optics (6 atoms, 588 k-points, 147-point k-mesh for the optics, 102 bands, k·p interpolation between the k-points): 26 s on 4 vCPUs (AMD EPYC)."]}}